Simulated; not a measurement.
{"formula": "Fe2SbSe3", "space_group": "Pm", "property": "Mössbauer parameters", "of": {"nucleus": "121Sb"}, "method": {"name": "r²SCAN", "program": "dft", "known_error": "In our tests its isomer shifts missed 16 measured ones by 0.5 mm/s on average, and its quadrupole couplings missed 83 measured ones of various elements, three of them Sb's, by 10% in the median."}, "notes": ["The parameters are for atoms at rest. Velocities are for the γ ray of 37.13 keV. The coupling is eQVzz, for the ground level's tabulated quadrupole moment Q of −543 mb (Stone, IAEA, INDC(NDS)-0833, 2021).", "The hyperfine field rests on the calculated magnetic order, leaves out its orbital and dipolar parts, and isn't given as a value. At Sb in Pd₂MnSb it was 15% too large (Phys. Rev. C 13, OSTI 7362589).", "The isomer shift is against InSb, from the density at the nucleus by a straight line that is fitted to the measured shifts of 16 sites. In our tests that line put InSb itself at +0.47 mm/s, and not at zero. How well it ranks similar crystals hasn't been tested.", "Spin–orbit coupling is left out, which can move the gradients at and beside Sb. In our tests it moved some heavy elements' by next to nothing, and Bi's in Bi₂Se₃ by over half.", "The gradients are those of the magnetic state, whose order, uneven filling of the orbitals or slight distortion can give a site a gradient or an asymmetry that the structure's symmetry forbids.", "The remaining notes are on the crystal's structure and ground state.", "A non-collinear magnetic order, of which none was calculated, may be lower.", "Without a U, r²SCAN can turn an insulating sulfide or selenide with moments into a metal, as r²SCAN did GaV₄S₈ in our tests, though most such metals had no gap in HSE06 either.", "r²SCAN can give a metal moments that are too large, or that the real one lacks, and can choose the wrong order."], "values": {"sites": {"Sb": {"isomer_shift_mm_per_s": -2.49, "quadrupole_coupling_mm_per_s": -9.93, "Vzz_1e21_V_per_m2": 22.7, "asymmetry": 0.62, "Vzz_axis": "towards a neighbouring Se", "contact_hyperfine_field_T": null}}}, "structure": {"cell": {"a": 5.356, "b": 3.63, "c": 6.289, "beta": 95.91}, "sites": [["Fe", "1a", 0, 0, 0], ["Fe", "1b", 0.472, 0.5, 0.5227], ["Sb", "1a", 0.7888, 0, 0.3729], ["Se", "1a", 0.198, 0, 0.6468], ["Se", "1b", 0.267, 0.5, 0.1609], ["Se", "1b", 0.713, 0.5, 0.8631]], "relaxed_in": "r²SCAN", "starting_structure": "a calculated one from the Open Quantum Materials Database"}, "ground_state": {"method": "r²SCAN", "program": "dft", "energy_above_hull_meV_per_atom": 157, "magnetic_order": "antiferromagnetic"}, "notes_on_the_results": {"notes": ["At Sb the calculation gives a contact hyperfine field of size 74.9 T.", "By Löwdin's projections, Sb's valence shell holds 1.81 s and 3.12 p electrons, of which the p orbital along the axis of Vzz holds 0.84 electrons, and the two across it 1.14 each on average. These counts move charge from anions to cations, so they compare only between sites with like neighbours, and to about 0.03 electron. In our tests such counts followed large changes of a gradient, but not always those of about 10%. In a few test crystals an s electron was worth about −19 mm/s of shift, and a p electron +1."]}, "run_times": {"this_property": ["r²SCAN single point with electric field gradients, 2 runs (12 atoms, spin-polarised): 81 s (378 k-points) and 2.5 min (780 k-points) on 16 vCPUs (AMD EPYC).", "r²SCAN single point (12 atoms, 378 k-points, spin-polarised): 1.8 min on 16 vCPUs (AMD EPYC).", "Together these used 89 vCPU-minutes."]}}